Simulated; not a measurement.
{"formula": "Ni3Sb4O6F6", "space_group": "I-43m", "property": "pair of antisites", "of": {"defect": "Ni and Sb on each other's sites", "charge": 0}, "method": {"name": "r²SCAN+U (U = 2.4 eV on Ni) supercell, relaxed in a fixed cell", "program": "dft", "known_error": "It wasn't checked against measurement; in our tests larger cells changed it by up to 0.52 eV, and may change it by more where the two atoms aren't neighbours or leave their sites."}, "notes": ["Two nearby atoms of unlike elements, from among Ni and Sb, were exchanged in an antiferromagnetic supercell of 76 atoms that repeats every 11.5 Å, and all atoms were relaxed in the fixed cell.", "Only the neutral defect was calculated, though in a crystal with a gap a charged one may cost less.", "The values leave out spin–orbit coupling.", "The remaining notes are on the crystal's structure and ground state.", "In our tests on oxides of divalent Mn or Ni, the gap in r²SCAN with a U was mostly too narrow, by up to 1.8 eV.", "r²SCAN+U can choose the wrong magnetic order, or give one to a crystal that really has none."], "caution": "Some of these results are doubtful; see the notes after them.", "structure": {"cell": {"a": 8.104}, "sites": [["Ni", "6b", 0, 0.5, 0.5], ["Sb", "8c", 0.1622, 0.1622, 0.1622], ["O", "12e", 0.251, 0, 0], ["F", "12d", 0.25, 0.5, 0]], "relaxed_in": "r²SCAN+U (U = 2.4 eV on Ni)", "starting_structure": "a measured one from the Crystallography Open Database"}, "values": {"energy_to_exchange_two_nearby_atoms_eV": 2.94}, "ground_state": {"method": "r²SCAN+U", "program": "dft", "energy_above_hull_meV_per_atom": 0, "magnetic_order": "antiferromagnetic"}, "notes_on_the_results": {"notes": ["The pair is Ni–Sb (3.31 Å), whose exchange takes 2.94 eV.", "The mean distance to the atoms that were nearest to each site goes from 2.02 to 2.20 Å with Sb on Ni's site (2 O and 4 F, which end at 1.98 to 2.47 Å) and from 1.99 to 1.93 Å with Ni on Sb's site (3 O). The distances that shorten by 0.4 Å or more, to under 3.6 Å, are 2 F–Ni from 3.12 to 2.29 Å, 2 F–Sb from 3.12 to 2.69 Å, 2 F–Ni from 4.53 to 3.58 Å, 2 F–O from 4.05 to 2.99 Å and 4 F–O from 4.05 to 3.55 Å. In all, 2 F move by 1.0 Å.", "The exchanged atoms' moments: Ni +1.6 μB, against −1.7 on its own site. Each is counted in a sphere whose size follows the atom's shortest bond, so part of a change can come from that. It has a net moment of 4.00 μB. The crystal's gap in r²SCAN+U is 3.54 eV, and the swap leaves 6.0 electrons in it, about 0.6 eV above the valence band (from 0.3 to 0.8 eV in this cell). Further filled levels lie up to about 0.3 eV above the valence band.", "With a U, electrons can settle in several states. Those beside the swap weren't fully searched, and no start moved an electron between atoms, so a lower state may have been missed.", "A learned potential (PET-OMat) finds the crystal itself ready to distort, which may be its own error, so DFT started from the undistorted crystal. Other minima weren't looked for, and one may be lower."]}, "run_times": {"this_property": ["The learned potential PET-OMat, relaxations of a supercell with an antisite pair (76 atoms, 1 defect position): 45 s on 16 vCPUs (AMD EPYC).", "r²SCAN+U relaxation in a fixed cell, 3 runs (76 atoms, 2×2×2 k-mesh, spin-polarised): from 63 s (5 steps) to 2.3 min (11 steps) on 16 vCPUs (AMD EPYC), summing to 4.5 min.", "r²SCAN+U single point, 3 runs (76 atoms, spin-polarised): from 52 s (2×2×2 k-mesh) to 76 s (16 k-points) on 16 vCPUs, summing to 3.1 min.", "r²SCAN+U single point, 2 runs (38 atoms, spin-polarised): 25 s (16 k-points) and 28 s (32 k-points) on 4 vCPUs (AMD EPYC).", "Together these used 2.3 vCPU-hours.", "Its runs, timed or not, include those on the perfect crystal."]}}